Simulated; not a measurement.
{"defect": "Si in place of C (an antisite)", "place": "2.1 Å into the 4H-SiC from interface 2, 4H-SiC(1-100) under SiO₂", "stack": "SiO₂ on 4H-SiC(1-100)", "series": ["Si on the C site of 4H-SiC in a stack of SiO₂ on 4H-SiC(1-100), by its depth at interface 2, 4H-SiC(1-100) under SiO₂"], "model": "The clean cell has 265 atoms and is 12.3 × 10.1 Å in the plane. It repeats 13 Å of 4H-SiC and 12 Å of amorphous SiO₂, with no vacuum. In the plane the 4H-SiC has r²SCAN's lattice constant (a = 3.078 Å). The film is one small, fully bonded network of about 2.2 g/cm³, which stands in for the glass. Interface 1 has seven Si–O, four C–Si and three C–O bonds to the film. Interface 2 has seven Si–O, five C–Si and two C–O bonds to the film. The cell is one of 48 networks that were annealed by switching bonds under a model of springs, with four H atoms on chosen sorts of site. The learned potential PET-MAD relaxed the lowest, and r²SCAN chose among eight for a low energy, a clean gap, a small field in the channel and a usual density. The cell was aged until 47 anneals and pushes with PET-MAD proposed nothing that r²SCAN put 0.01 eV lower. r²SCAN then relaxed its atoms and its period. A real interface has many local structures, and this is only one.", "method": "Plane-wave PAW DFT in our DFT code, with waves that fade out about a cutoff of 510 eV and end at 561, the one k-point (¼, ¼, ¼) and 0.01 eV of Gaussian smearing. The meta-GGA r²SCAN and the screened hybrid HSE06 each relaxed all the atoms, at a fixed lattice. The learned potential PET-MAD, which knows no charge, relaxed 54 starts near this site and proposed 11 forms. Rough neutral single points, and then the relaxed states' orbitals, suggested which charges could be stable with the Fermi level between about -1.6 and 4.7 eV on HSE06's scale below. No charge past ±4 was tried, nor past ±2 in a cell that differs from the clean one only by an O atom or an added H. r²SCAN relaxed the likeliest forms, and some that were built by rule, with the charge +4, +3, +2, +1, 0 or −2. In each charge that it held, it also relaxed any new form among the lowest two that another learned potential found from those forms and 32 or more distortions. That search had two rounds, whose starts and forms are counted together, repeats included. The second had more and other distortions, and handed up to twice as many forms to r²SCAN. In the end, in the model of the images, one Gaussian and its dipole were replaced, unless that gave a lower energy, by three Gaussian charges of either sign, at the defect's centre and 4 Å above and below it, which add up to its own and are fitted to the far atoms' potential. The forms were then ranked again. HSE06 relaxed the lowest of them and further starts, with the charge +4, +3, +2, +1 or 0. Each charge's lowest state was then solved again, in every functional, with a free spin and a search for lower electronic states. A charge counts only if it stays at the defect. Its periodic images are removed by this study's own solution of Komsa and Pasquarello's model, with a Gaussian charge and a fitted dipole between layers of calculated permittivity, lined up at the far atoms. As a check, HSE06 relaxed each state again in a cell of twice the area, without that search. A layer's band edges are calculated apart, in the same functional on a k-mesh, and lined up by the potential at its inner atoms. They are the bulk material's, and lack a thin layer's confinement, though a monolayer's are those of the lone sheet. A crystal's have r²SCAN's shift from spin–orbit coupling, which nothing else has, and a glass's lie in the tails of its bands. No energy has vibrations or temperature.", "known_errors": "Against 10 measured levels of dangling bonds at Si and SiC under SiO₂, HSE06 was 0.58 eV off on average (28% of the gap). That failed our check, as it did no better between like cases than predicting no change. On Si its +1/0 levels were on average 0.31 eV too low (28%), and its 0/−1 levels 0.13 eV too high (12%). On SiC those of a C adatom over a second-layer C, which may not be the measured centre, were 2.01 eV too high (62%). On the hollow site, which was tried afterwards, its +1/0 level was 0.43 eV too low (13%), and its 0/−1 level 0.92 eV too high (28%). Against 46 measured levels of main-group defects in bulk crystals, placed in the middle of such stacks' channels, HSE06 gave a value for 43, and was 0.13 eV off on average (7% of the gap). That missed our marks, but beat predicting no change between like cases. Against 24 measured levels of transition metals placed likewise, HSE06 was 0.18 eV off on average (13% of the gap). That passed our check. Against 9 measured levels in insulators, which are less surely assigned, HSE06 gave a value for 7, and was 0.54 eV off on average (8% of the insulator's calculated gap), mostly too low. That missed our marks, but beat predicting no change between like cases. Against 36 measured valence offsets at insulators, HSE06 was 0.73 eV off on average (36% of their size), mostly too low. That missed our marks, but beat predicting no change between like cases. HSE06's isotropic hyperfine couplings were a median of 22% from 9 measured ones. That missed our marks, but beat predicting no change between like cases. A 4×4 k-mesh moved r²SCAN's formation energies of seven defects by up to 0.03 eV (about 1%) in a stack on Si that is 12 Å wide, and a Si vacancy's by 0.18 eV (about 5%) in one of 11 Å. The search for forms had one round unless the method says two, and it can miss a lower one, above all in a glass. After one round, a harder search put some charge over 0.1 eV lower in r²SCAN in 18 of 70 random defects, by 0.55 eV on average (19% of those formation energies) and up to 1.3. After two, a third round did so in 8 of 50 others, by 0.47 eV on average (23% of those formation energies) and up to 1.0. A state with fewer than two unpaired electrons had our DFT code's light search for lower electronic states, and its standard one lowered none of 180 such states. In 139 defects, VASP's r²SCAN levels on the same structures differed by 0.02 eV on average (0.8% of the first layer's HSE06 gap).", "notes": ["In HSE06 these atoms have left their sites in the clean stack, by up to 3.1 Å: in charge +4, Si266; in charge +3 and +2, Si266 and O224. The energies and levels of such a charge include that rearrangement.", "In charge +3 it lies 0.8 Å into the 4H-SiC from interface 2, 4H-SiC(1-100) under SiO₂.", "In charge +2 it lies 0.6 Å into the 4H-SiC from interface 2, 4H-SiC(1-100) under SiO₂.", "At a level outside the gap of 4H-SiC, one of the two charges would in time give its carrier to those bands. It stays at the defect here, since this thin cell's gap is wider or its own atoms hold it."], "conventions": "Edges, levels and orbitals count from each functional's own valence edge of 4H-SiC, where that layer comes nearest to the defect. A formation energy has the Fermi level there, and exchanges atoms with Si and graphite. A solid element has its r²SCAN structure, a dense k-mesh, and no spin unless it's Cr, Mn, Fe, Co or Ni. Atoms keep their numbers in the clean stack. The near atoms' places count from the defect's centre, with z across the layers. Each is at its periodic image nearest that, so a bond may cross the cell's edge. An IAO charge is an atom's charge in our DFT code's intrinsic atomic orbitals. A distortion includes any shift of whole layers against each other, which so small a cell can exaggerate.", "the_site_in_the_clean_stack_in_HSE06": {"atoms": [{"atom": "C31", "bonds_angstrom": ["Si 1.864", "Si 1.866", "Si 1.894", "Si 1.896"], "bond_angles_degrees": [107.8, 108.6, 108.7, 109.9, 110.5, 111.3], "iao_charge": -1.11}]}, "band_edges_eV": {"HSE06": {"4H-SiC": {"valence": 0.0, "conduction": 3.13}, "amorphous SiO₂": {"valence": -2.5, "conduction": 4.98}}, "HISS": {"4H-SiC": {"valence": 0.0, "conduction": 3.67}, "amorphous SiO₂": {"valence": -2.81, "conduction": 5.74}}, "TASK": {"4H-SiC": {"valence": 0.0, "conduction": 2.96}, "amorphous SiO₂": {"valence": -2.29, "conduction": 6.2}}, "r²SCAN": {"4H-SiC": {"valence": 0.0, "conduction": 2.6}, "amorphous SiO₂": {"valence": -2.07, "conduction": 4.29}}, "G₀W₀ from HSE06, in the bulk crystal, on HSE06's scale, with no like correction to the defect's levels": {"known_error": "G₀W₀'s edges aren't shown to be better than the hybrids'. It has no vertex terms or vibrations, its gap of Si is 1.41 eV, or 26% over the 1.12 measured at room temperature, and a start from r²SCAN made seven crystals' gaps 6 to 15% narrower.", "4H-SiC": {"valence": -0.68, "conduction": 3.01}}}, "lowest held charges as the Fermi level rises through the gap of 4H-SiC": {"HSE06": ["+2", "0"], "HISS": ["+3", "+2", "0"], "TASK": ["+2", "0"], "r²SCAN": ["+2", "0"]}, "charge_transition_levels": [{"charges": "+4/+3", "eV": {"HSE06": -1.05, "HISS": -0.99, "TASK": -1.59, "r²SCAN": -1.45}, "against 4H-SiC": {"under the valence edge": ["HSE06", "HISS", "TASK", "r²SCAN"]}, "in_HSE06": {"both_charges_can_be_the_lowest": true, "mass_weighted_distortion_angstrom_root_u": 13.8, "note": "The two charges differ in their bonds, so the distortion and any relaxation energy include that rebonding, which may have a barrier.", "from the edges of 4H-SiC, eV": {"over_valence": -1.05, "under_conduction": 4.19}, "from the edges of amorphous SiO₂, eV": {"over_valence": 1.44, "under_conduction": 6.03}, "at the fixed atoms of charge +4": {"vertical_level_eV": 1.1, "relaxation_energy_eV": 2.15}, "eV in a cell of twice the area": -1.09}}, {"charges": "+3/+2", "eV": {"HSE06": -0.08, "HISS": 0.17, "TASK": -0.46, "r²SCAN": -0.43}, "against 4H-SiC": {"under the valence edge": ["HSE06", "TASK", "r²SCAN"], "in the gap": ["HISS"]}, "in_HSE06": {"both_charges_can_be_the_lowest": true, "mass_weighted_distortion_angstrom_root_u": 3.2, "note": "The two charges differ in their bonds, so the distortion and any relaxation energy include that rebonding, which may have a barrier.", "from the edges of 4H-SiC, eV": {"over_valence": -0.08, "under_conduction": 3.21}, "from the edges of amorphous SiO₂, eV": {"over_valence": 2.42, "under_conduction": 5.06}, "at the fixed atoms of charge +3": {"vertical_level_eV": 0.66, "relaxation_energy_eV": 0.74}, "at the fixed atoms of charge +2": {"vertical_level_eV": -0.76, "relaxation_energy_eV": 0.68}, "eV in a cell of twice the area": -0.11}}, {"charges": "+2/+1", "eV": {"HSE06": 1.2, "HISS": 1.41, "TASK": 0.27, "r²SCAN": 0.68}, "against 4H-SiC": {"in the gap": ["HSE06", "HISS", "TASK", "r²SCAN"]}, "in_HSE06": {"both_charges_can_be_the_lowest": false, "mass_weighted_distortion_angstrom_root_u": 25.0, "note": "The two charges differ in their bonds, so the distortion and any relaxation energy include that rebonding, which may have a barrier.", "from the edges of 4H-SiC, eV": {"over_valence": 1.2, "under_conduction": 1.93}, "from the edges of amorphous SiO₂, eV": {"over_valence": 3.7, "under_conduction": 3.78}, "at the fixed atoms of charge +2": {"vertical_level_eV": 2.76, "relaxation_energy_eV": 1.56}, "eV in a cell of twice the area": 1.18}}, {"charges": "+2/0", "eV": {"HSE06": 0.77, "HISS": 0.97, "TASK": 0.18, "r²SCAN": 0.38}, "against 4H-SiC": {"in the gap": ["HSE06", "HISS", "TASK", "r²SCAN"]}, "in_HSE06": {"both_charges_can_be_the_lowest": true, "mass_weighted_distortion_angstrom_root_u": 25.1, "note": "The two charges differ in their bonds, so the distortion and any relaxation energy include that rebonding, which may have a barrier.", "from the edges of 4H-SiC, eV": {"over_valence": 0.77, "under_conduction": 2.36}, "from the edges of amorphous SiO₂, eV": {"over_valence": 3.27, "under_conduction": 4.2}, "eV in a cell of twice the area": 0.77}}, {"charges": "+1/0", "eV": {"HSE06": 0.35, "HISS": 0.54, "TASK": 0.08, "r²SCAN": 0.09}, "against 4H-SiC": {"in the gap": ["HSE06", "HISS", "TASK", "r²SCAN"]}, "in_HSE06": {"both_charges_can_be_the_lowest": false, "mass_weighted_distortion_angstrom_root_u": 1.2, "from the edges of 4H-SiC, eV": {"over_valence": 0.35, "under_conduction": 2.79}, "from the edges of amorphous SiO₂, eV": {"over_valence": 2.84, "under_conduction": 4.63}, "at the fixed atoms of charge +1": {"vertical_level_eV": 0.87, "relaxation_energy_eV": 0.53}, "eV in a cell of twice the area": 0.35}}], "U = E(q+1) + E(q−1) − 2E(q), in eV, by q": {"+3": {"HSE06": 0.97, "HISS": 1.16, "TASK": 1.13, "r²SCAN": 1.02}, "+2": {"HSE06": 1.28, "HISS": 1.24, "TASK": 0.74, "r²SCAN": 1.11}, "+1": {"HSE06": -0.85, "HISS": -0.88, "TASK": -0.19, "r²SCAN": -0.58}}, "charge_states": [{"charge": "+4", "formation_energy_eV": {"HSE06": 3.97, "HISS": 3.41, "r²SCAN": 5.6}, "in_HSE06": {"net_spin_moment_mu_B": 0, "atoms": [{"atom": "Si266", "bonds_angstrom": {"O224": 1.726, "C22": 1.851, "C32": 1.854}, "bond_angles_degrees": [101.6, 105.5, 112.8], "iao_charge": 0.89}, {"atom": "Si21", "bonds_angstrom": {"O265": 1.911, "O224": 2.016}, "bond_angles_degrees": [91.6], "iao_charge": 0.98, "iao_charge_in_the_clean_stack": 1.28}, {"atom": "C22", "bonds_angstrom": {"Si266": 1.851, "Si7": 1.885, "Si4": 1.917, "Si38": 1.928}, "bond_angles_degrees": [101.8, 106.1, 109.8, 110.3, 113.1, 114.9], "iao_charge": -1.06, "iao_charge_in_the_clean_stack": -1.09}, {"atom": "C32", "bonds_angstrom": {"Si266": 1.854, "Si9": 1.87, "Si53": 1.889, "Si30": 1.894}, "bond_angles_degrees": [107.3, 107.4, 109.4, 109.6, 109.7, 113.4], "iao_charge": -1.08, "iao_charge_in_the_clean_stack": -1.11}], "new_bonds_angstrom": {"Si21–O265": 1.91, "C22–Si266": 1.85, "C32–Si266": 1.85, "O224–Si266": 1.73}, "broken_bonds_angstrom": {"Si21–C22": 3.78, "Si21–C32": 3.72}, "largest_move_of_a_host_atom_angstrom": {"within 5 Å": 3.24, "beyond": 0.09}, "localised_orbitals": [{"eV": 0.88, "spin": "both", "filling": 0.0, "share_on_the_near_atoms": 0.6, "largest_shares": {"Si29": 0.21, "Si46": 0.11, "Si266": 0.08, "Si14": 0.06}}, {"eV": 1.19, "spin": "both", "filling": 0.0, "share_on_the_near_atoms": 0.6, "largest_shares": {"Si14": 0.28, "Si266": 0.1, "O232": 0.06, "Si46": 0.05}}, {"eV": 1.3, "spin": "both", "filling": 0.0, "share_on_the_near_atoms": 0.65, "largest_shares": {"Si266": 0.2, "Si46": 0.15, "Si29": 0.1, "O224": 0.04}}], "included_correction_for_periodic_images_eV": 1.73, "near_atoms_angstrom": {"Si29": [0.02, 0.15, 0.02], "C20": [-1.49, -0.31, -0.92], "C52": [0.01, -0.37, 1.77], "C24": [1.55, -0.38, -0.9], "Si50": [-0.01, -2.29, 1.75], "Si18": [-1.51, -2.25, -1.02], "Si23": [1.54, -2.31, -0.85], "Si193": [1.48, 0.42, -2.54], "Si196": [-1.41, 0.42, -2.62], "Si30": [3.07, 0.24, 0.07], "Si60": [-1.56, 0.24, 2.65], "Si26": [-3.09, 0.26, -0.04], "Si63": [1.54, 0.24, 2.69], "Si266": [1.48, 2.73, -0.74], "O248": [0.08, 0.26, -3.3], "C39": [-1.52, -2.89, 0.77], "C40": [1.54, -2.91, 0.89], "O224": [1.64, 2.12, -2.35], "C32": [3.05, 2.13, 0.04], "Si53": [3.08, 2.78, 1.81], "C22": [1.42, 4.57, -0.91], "Si38": [1.51, -4.8, 0.88], "Si4": [-0.07, -4.84, -1.91], "Si9": [4.59, 2.76, -0.82], "Si21": [3.1, 2.59, -3.66], "O265": [4.45, 2.0, -2.44], "Si7": [3.04, -4.88, -1.65]}}, "change of HSE06's formation energy in a cell of twice the area, eV": 0.03, "higher_forms_without_the_electronic_search": {"HSE06": [{"eV_higher": 0.15, "net_spin_moment_mu_B": 0, "new_bonds_angstrom": {"Si21–O206": 1.75, "Si21–O208": 1.82, "C22–Si266": 1.84, "C32–Si266": 1.83, "O224–Si266": 1.63}, "broken_bonds_angstrom": {"Si21–C22": 4.17, "Si21–C32": 4.89, "Si21–O224": 2.81}}], "r²SCAN": [{"eV_higher": 0.16, "net_spin_moment_mu_B": 0, "new_bonds_angstrom": {"Si21–O206": 1.75, "Si21–O208": 1.84, "C22–Si266": 1.83, "C32–Si266": 1.84, "O224–Si266": 1.64}, "broken_bonds_angstrom": {"Si21–C22": 4.16, "Si21–C32": 4.86, "Si21–O224": 2.77}}]}}, {"charge": "+3", "formation_energy_eV": {"HSE06": 2.92, "HISS": 2.42, "r²SCAN": 4.15}, "in_HSE06": {"net_spin_moment_mu_B": 1, "atoms": [{"atom": "Si266", "bonds_angstrom": {"C22": 1.856, "C32": 1.87, "Si193": 2.4, "Si21": 2.548}, "bond_angles_degrees": [71.8, 96.1, 99.6, 108.1, 112.3, 150.9], "iao_charge": 0.56}, {"atom": "Si21", "bonds_angstrom": {"O265": 1.824, "O256": 2.004, "Si266": 2.548}, "bond_angles_degrees": [76.5, 82.3, 90.8], "iao_charge": 0.77, "iao_charge_in_the_clean_stack": 1.28}, {"atom": "C22", "bonds_angstrom": {"Si266": 1.856, "Si4": 1.901, "Si7": 1.902, "Si38": 1.976}, "bond_angles_degrees": [97.5, 102.0, 109.1, 113.3, 116.6, 116.9], "iao_charge": -1.03, "iao_charge_in_the_clean_stack": -1.09}, {"atom": "C32", "bonds_angstrom": {"Si9": 1.861, "Si266": 1.87, "Si30": 1.893, "Si53": 1.912}, "bond_angles_degrees": [99.5, 105.4, 107.0, 112.1, 113.2, 119.7], "iao_charge": -1.07, "iao_charge_in_the_clean_stack": -1.11}, {"atom": "O224", "bonds_angstrom": {"Si46": 1.849, "Si29": 1.866, "Si14": 1.872}, "bond_angles_degrees": [112.9, 115.5, 117.5], "iao_charge": -0.79, "iao_charge_in_the_clean_stack": -0.9}, {"atom": "Si193", "bonds_angstrom": {"O248": 1.61, "O256": 1.719, "C24": 1.823, "Si266": 2.4}, "bond_angles_degrees": [92.9, 96.9, 111.0, 113.9, 115.3, 124.0], "iao_charge": 1.28, "iao_charge_in_the_clean_stack": 1.65}], "new_bonds_angstrom": {"Si14–O224": 1.87, "Si21–O256": 2.0, "Si21–O265": 1.82, "Si21–Si266": 2.55, "C22–Si266": 1.86, "Si29–O224": 1.87, "C32–Si266": 1.87, "Si46–O224": 1.85, "Si193–Si266": 2.4}, "broken_bonds_angstrom": {"Si21–C22": 3.59, "Si21–C32": 3.4, "Si21–O224": 5.06, "Si193–O224": 3.29}, "largest_move_of_a_host_atom_angstrom": {"within 5 Å": 3.16, "beyond": 0.21}, "hirshfeld_spins": {"Si21": 0.42, "Si266": 0.19}, "hyperfine_couplings_MHz": [{"atom": "Si21", "isotope": "Si-29", "isotropic": -376.2, "principal_values": [-504.6, -316.9, -307.2]}, {"atom": "Si266", "isotope": "Si-29", "isotropic": -16.8, "principal_values": [-80.7, 14.1, 16.3]}, {"atom": "Si193", "isotope": "Si-29", "isotropic": -36.1, "principal_values": [-41.1, -34.0, -33.1]}, {"atom": "O206", "isotope": "O-17", "isotropic": -27.3, "principal_values": [-35.9, -23.0, -22.9]}], "localised_orbitals": [{"eV": 0.39, "spin": "down", "filling": 0.0, "share_on_the_near_atoms": 0.84, "largest_shares": {"Si21": 0.36, "Si266": 0.2}}], "included_correction_for_periodic_images_eV": 1.09, "near_atoms_angstrom": {"Si29": [-0.05, 0.19, 0.08], "C24": [1.51, -0.34, -0.82], "C20": [-1.5, -0.34, -0.9], "C52": [-0.02, -0.4, 1.79], "O224": [-0.26, 2.05, 0.12], "Si193": [1.43, 0.66, -2.34], "Si23": [1.52, -2.27, -0.83], "Si18": [-1.51, -2.25, -1.0], "Si50": [-0.02, -2.31, 1.76], "Si196": [-1.39, 0.44, -2.58], "Si30": [3.07, 0.25, 0.07], "Si63": [1.53, 0.22, 2.68], "Si26": [-3.09, 0.26, -0.02], "Si60": [-1.57, 0.23, 2.67], "O248": [0.13, 0.36, -3.24], "Si46": [-0.06, 2.76, 1.82], "Si14": [-1.65, 2.78, -0.89], "C39": [-1.53, -2.9, 0.79], "C40": [1.52, -2.94, 0.88], "Si266": [1.89, 2.78, -1.32], "C32": [3.12, 2.13, -0.06], "O256": [2.92, 0.64, -3.18], "Si53": [3.06, 2.77, 1.74], "C22": [1.49, 4.58, -1.05], "Si38": [1.51, -4.85, 0.81], "Si4": [-0.05, -4.83, -1.93], "Si21": [3.3, 2.59, -3.43], "Si9": [4.7, 2.78, -0.82], "O265": [4.73, 2.0, -2.46], "Si7": [3.12, -4.78, -1.74]}}, "change of HSE06's formation energy in a cell of twice the area, eV": -0.02, "higher_forms_without_the_electronic_search": {"r²SCAN": [{"eV_higher": 1.56, "net_spin_moment_mu_B": 1, "new_bonds_angstrom": {"Si21–O265": 1.91, "C22–Si266": 1.86, "C32–Si266": 1.88, "O224–Si266": 1.84}, "broken_bonds_angstrom": {"Si21–C22": 3.63, "Si21–C32": 3.65}}]}}, {"charge": "+2", "formation_energy_eV": {"HSE06": 2.84, "HISS": 2.59, "r²SCAN": 3.71}, "in_HSE06": {"net_spin_moment_mu_B": 0, "atoms": [{"atom": "Si266", "bonds_angstrom": {"C22": 1.899, "C32": 1.905, "Si193": 2.392, "Si21": 2.462}, "bond_angles_degrees": [85.0, 94.9, 104.6, 107.4, 109.4, 149.2], "iao_charge": 0.39}, {"atom": "Si21", "bonds_angstrom": {"O265": 1.965, "Si266": 2.462}, "bond_angles_degrees": [84.2], "iao_charge": 0.48, "iao_charge_in_the_clean_stack": 1.28}, {"atom": "C22", "bonds_angstrom": {"Si7": 1.877, "Si4": 1.884, "Si266": 1.899, "Si38": 1.942}, "bond_angles_degrees": [90.6, 101.4, 109.8, 114.7, 116.4, 121.3], "iao_charge": -1.05, "iao_charge_in_the_clean_stack": -1.09}, {"atom": "C32", "bonds_angstrom": {"Si9": 1.849, "Si30": 1.886, "Si53": 1.886, "Si266": 1.905}, "bond_angles_degrees": [94.0, 105.9, 108.0, 112.6, 112.7, 123.1], "iao_charge": -1.07, "iao_charge_in_the_clean_stack": -1.11}, {"atom": "O224", "bonds_angstrom": {"Si46": 1.823, "Si14": 1.853, "Si29": 1.86}, "bond_angles_degrees": [113.7, 116.3, 118.0], "iao_charge": -0.8, "iao_charge_in_the_clean_stack": -0.9}, {"atom": "Si193", "bonds_angstrom": {"O248": 1.626, "O256": 1.655, "C24": 1.847, "Si266": 2.392}, "bond_angles_degrees": [96.7, 99.7, 108.0, 110.8, 115.3, 124.3], "iao_charge": 1.28, "iao_charge_in_the_clean_stack": 1.65}], "new_bonds_angstrom": {"Si14–O224": 1.85, "Si21–O265": 1.97, "Si21–Si266": 2.46, "C22–Si266": 1.9, "Si29–O224": 1.86, "C32–Si266": 1.91, "Si46–O224": 1.82, "Si193–Si266": 2.39}, "broken_bonds_angstrom": {"Si21–C22": 3.47, "Si21–C32": 3.54, "Si21–O224": 5.27, "Si193–O224": 3.35}, "largest_move_of_a_host_atom_angstrom": {"within 5 Å": 3.26, "beyond": 0.1}, "localised_orbitals": [{"eV": -0.4, "spin": "both", "filling": 1.0, "share_on_the_near_atoms": 0.75, "largest_shares": {"Si21": 0.31, "Si266": 0.16, "C22": 0.05}}, {"eV": 2.46, "spin": "both", "filling": 0.0, "share_on_the_near_atoms": 0.73, "largest_shares": {"Si21": 0.33, "H164": 0.09, "Si7": 0.06}}], "included_correction_for_periodic_images_eV": 0.49, "near_atoms_angstrom": {"Si29": [-0.04, 0.2, 0.08], "C24": [1.5, -0.34, -0.8], "C20": [-1.5, -0.35, -0.88], "C52": [-0.02, -0.39, 1.8], "O224": [-0.29, 2.04, 0.15], "Si23": [1.53, -2.26, -0.84], "Si193": [1.47, 0.67, -2.35], "Si18": [-1.51, -2.25, -1.0], "Si50": [-0.02, -2.31, 1.75], "Si196": [-1.36, 0.43, -2.57], "Si30": [3.07, 0.25, 0.06], "Si63": [1.53, 0.22, 2.67], "Si26": [-3.09, 0.26, -0.02], "Si60": [-1.57, 0.23, 2.67], "O248": [0.14, 0.35, -3.22], "Si46": [-0.06, 2.75, 1.81], "Si14": [-1.64, 2.77, -0.88], "C39": [-1.53, -2.9, 0.79], "C40": [1.52, -2.94, 0.88], "Si266": [2.01, 2.82, -1.45], "C32": [3.12, 2.13, -0.06], "O256": [2.91, 0.43, -3.15], "Si53": [3.05, 2.77, 1.72], "C22": [1.48, 4.59, -1.02], "Si38": [1.5, -4.85, 0.81], "Si4": [-0.05, -4.84, -1.91], "Si9": [4.69, 2.75, -0.82], "O265": [4.73, 2.03, -2.42], "Si21": [3.42, 3.07, -3.46], "Si7": [3.11, -4.82, -1.67]}}, "change of HSE06's formation energy in a cell of twice the area, eV": -0.05, "higher_forms_without_the_electronic_search": {"r²SCAN": [{"eV_higher": 1.23, "net_spin_moment_mu_B": 0, "new_bonds_angstrom": {"Si14–Si266": 2.19, "Si21–Si266": 2.27, "Si29–Si266": 2.18, "Si46–Si266": 2.18}}, {"eV_higher": 1.31, "net_spin_moment_mu_B": 0, "new_bonds_angstrom": {"Si14–Si266": 2.18, "Si21–Si266": 2.25, "Si29–Si266": 2.18, "Si46–Si266": 2.34, "O224–Si266": 2.02}}, {"eV_higher": 1.88, "net_spin_moment_mu_B": 0, "new_bonds_angstrom": {"Si14–O213": 1.95, "Si14–O222": 1.87, "C16–Si266": 1.96, "Si21–Si46": 2.58, "C28–Si266": 1.83, "O232–Si266": 1.8}, "broken_bonds_angstrom": {"Si14–C16": 3.31, "Si14–C28": 4.27}}, {"eV_higher": 2.04, "net_spin_moment_mu_B": 0, "new_bonds_angstrom": {"Si21–O265": 2.15, "C22–Si266": 1.92, "C32–Si266": 1.95, "Si46–Si266": 2.36}, "broken_bonds_angstrom": {"Si21–C22": 3.77, "Si21–C32": 3.84}}, {"eV_higher": 2.39, "net_spin_moment_mu_B": 2, "new_bonds_angstrom": {"Si21–O265": 1.93, "C22–Si266": 1.92, "C32–Si266": 1.96, "Si46–Si266": 2.62, "O224–Si266": 1.93}, "broken_bonds_angstrom": {"Si21–C22": 3.6, "Si21–C32": 3.61}}]}}, {"charge": "+1", "formation_energy_eV": {"HSE06": 4.04, "HISS": 4.0, "r²SCAN": 4.39}, "in_HSE06": {"net_spin_moment_mu_B": 1, "atoms": [{"atom": "Si266", "bonds_angstrom": {"C52": 1.856, "C24": 1.856, "C20": 1.861, "Si29": 2.187}, "bond_angles_degrees": [99.0, 104.4, 105.2, 113.3, 115.6, 116.6], "iao_charge": 0.82}, {"atom": "Si29", "bonds_angstrom": {"Si46": 2.17, "Si14": 2.182, "Si266": 2.187, "Si21": 2.255}, "bond_angles_degrees": [104.4, 105.5, 108.2, 110.6, 111.6, 115.8], "iao_charge": -0.17, "iao_charge_in_the_clean_stack": 1.05}, {"atom": "C20", "bonds_angstrom": {"Si266": 1.861, "Si18": 1.875, "Si196": 1.879, "Si26": 1.906}, "bond_angles_degrees": [103.5, 108.4, 108.9, 111.1, 112.0, 112.9], "iao_charge": -1.1, "iao_charge_in_the_clean_stack": -1.12}, {"atom": "C24", "bonds_angstrom": {"Si266": 1.856, "Si23": 1.876, "Si193": 1.876, "Si30": 1.891}, "bond_angles_degrees": [102.4, 106.8, 108.1, 109.7, 109.8, 119.8], "iao_charge": -1.1, "iao_charge_in_the_clean_stack": -1.11}, {"atom": "C52", "bonds_angstrom": {"Si266": 1.856, "Si50": 1.875, "Si60": 1.887, "Si63": 1.892}, "bond_angles_degrees": [102.4, 108.9, 110.4, 111.3, 111.7, 112.0], "iao_charge": -1.04, "iao_charge_in_the_clean_stack": -1.06}], "new_bonds_angstrom": {"Si14–Si29": 2.18, "C20–Si266": 1.86, "Si21–Si29": 2.25, "C24–Si266": 1.86, "Si29–Si46": 2.17, "Si29–Si266": 2.19, "C52–Si266": 1.86}, "broken_bonds_angstrom": {"C20–Si29": 3.09, "C24–Si29": 3.22, "Si29–C52": 3.2}, "largest_move_of_a_host_atom_angstrom": {"within 5 Å": 1.92, "beyond": 0.12}, "hirshfeld_spins": {"Si29": 0.27, "Si21": 0.16, "C22": 0.07, "O224": 0.07}, "hyperfine_couplings_MHz": [{"atom": "Si29", "isotope": "Si-29", "isotropic": -5.5, "principal_values": [-115.9, 49.6, 49.8]}, {"atom": "Si21", "isotope": "Si-29", "isotropic": -13.1, "principal_values": [-65.3, 12.7, 13.3]}, {"atom": "C22", "isotope": "C-13", "isotropic": 24.4, "principal_values": [14.6, 15.1, 43.6]}, {"atom": "O224", "isotope": "O-17", "isotropic": -9.7, "principal_values": [-36.5, 3.5, 3.9]}], "localised_orbitals": [{"eV": 0.62, "spin": "down", "filling": 0.0, "share_on_the_near_atoms": 0.35, "largest_shares": {"Si29": 0.27, "Si21": 0.15, "C22": 0.07, "O224": 0.06}}], "included_correction_for_periodic_images_eV": 0.1, "near_atoms_angstrom": {"Si266": [0.01, -0.02, -0.01], "C52": [0.0, -0.45, 1.79], "C20": [-1.54, -0.41, -0.97], "C24": [1.57, -0.44, -0.93], "Si29": [-0.11, 2.16, -0.05], "Si50": [-0.01, -2.33, 1.76], "Si23": [1.56, -2.31, -0.89], "Si18": [-1.54, -2.28, -1.06], "Si193": [1.53, 0.46, -2.58], "Si196": [-1.43, 0.41, -2.65], "Si60": [-1.54, 0.24, 2.63], "Si30": [3.07, 0.22, 0.02], "Si63": [1.54, 0.23, 2.67], "Si26": [-3.08, 0.26, -0.07], "O248": [0.08, 0.25, -3.28], "C39": [-1.52, -2.9, 0.76], "C40": [1.55, -2.92, 0.87], "Si46": [0.02, 2.89, 2.0], "Si21": [1.81, 2.85, -1.01], "Si14": [-1.83, 2.86, -1.19]}}, "change of HSE06's formation energy in a cell of twice the area, eV": -0.07, "higher_forms_without_the_electronic_search": {"r²SCAN": [{"eV_higher": 0.81, "net_spin_moment_mu_B": 1, "new_bonds_angstrom": {"Si14–O224": 1.86, "Si21–H164": 1.66, "Si21–Si266": 2.41, "C22–Si266": 1.92, "Si29–O224": 1.86, "C32–Si266": 1.95, "Si46–O224": 1.82, "Si193–Si266": 2.39}, "broken_bonds_angstrom": {"Si21–C22": 3.28, "Si21–C32": 3.8, "Si21–O224": 5.23, "Si193–O224": 3.39}}]}}, {"charge": "0", "formation_energy_eV": {"HSE06": 4.39, "HISS": 4.54, "r²SCAN": 4.48}, "in_HSE06": {"net_spin_moment_mu_B": 0, "atoms": [{"atom": "Si266", "bonds_angstrom": {"C52": 1.861, "C20": 1.862, "C24": 1.869, "Si29": 2.167}, "bond_angles_degrees": [100.6, 103.3, 106.5, 112.8, 115.2, 116.2], "iao_charge": 0.81}, {"atom": "C20", "bonds_angstrom": {"Si266": 1.862, "Si18": 1.865, "Si196": 1.877, "Si26": 1.905}, "bond_angles_degrees": [104.2, 107.8, 108.1, 110.4, 112.7, 113.4], "iao_charge": -1.1, "iao_charge_in_the_clean_stack": -1.12}, {"atom": "Si29", "bonds_angstrom": {"Si21": 2.146, "Si46": 2.155, "Si14": 2.165, "Si266": 2.167}, "bond_angles_degrees": [106.5, 107.0, 107.8, 110.4, 112.3, 112.6], "iao_charge": -0.35, "iao_charge_in_the_clean_stack": 1.05}, {"atom": "C24", "bonds_angstrom": {"Si266": 1.869, "Si23": 1.874, "Si30": 1.889, "Si193": 1.89}, "bond_angles_degrees": [102.7, 105.3, 108.5, 109.8, 109.9, 120.3], "iao_charge": -1.09, "iao_charge_in_the_clean_stack": -1.11}, {"atom": "C52", "bonds_angstrom": {"Si266": 1.861, "Si50": 1.866, "Si60": 1.886, "Si63": 1.888}, "bond_angles_degrees": [103.0, 108.9, 109.5, 110.4, 112.4, 112.5], "iao_charge": -1.05, "iao_charge_in_the_clean_stack": -1.06}], "new_bonds_angstrom": {"Si14–Si29": 2.17, "C20–Si266": 1.86, "Si21–Si29": 2.15, "C24–Si266": 1.87, "Si29–Si46": 2.16, "Si29–Si266": 2.17, "C52–Si266": 1.86}, "broken_bonds_angstrom": {"C20–Si29": 3.11, "C24–Si29": 3.17, "Si29–C52": 3.23}, "largest_move_of_a_host_atom_angstrom": {"within 5 Å": 1.92, "beyond": 0.1}, "included_correction_for_periodic_images_eV": 0.0, "near_atoms_angstrom": {"Si266": [0.0, 0.0, 0.0], "C52": [0.0, -0.46, 1.8], "C20": [-1.54, -0.42, -0.96], "C24": [1.57, -0.42, -0.93], "Si29": [-0.06, 2.17, -0.08], "Si50": [-0.01, -2.33, 1.76], "Si23": [1.57, -2.3, -0.9], "Si18": [-1.53, -2.28, -1.05], "Si196": [-1.42, 0.41, -2.63], "Si193": [1.56, 0.51, -2.57], "Si60": [-1.54, 0.24, 2.63], "Si30": [3.06, 0.24, 0.01], "Si63": [1.53, 0.23, 2.66], "Si26": [-3.08, 0.26, -0.07], "O248": [0.09, 0.29, -3.26], "C39": [-1.52, -2.91, 0.77], "C40": [1.54, -2.92, 0.87], "Si46": [-0.01, 2.85, 1.96], "Si21": [1.76, 2.83, -1.01], "Si14": [-1.82, 2.84, -1.14]}}, "change of HSE06's formation energy in a cell of twice the area, eV": -0.07}], "to_add_to_HSE06's_formation_energies_eV": {"with Si from 4H-SiC that is in equilibrium with the element C": 0.55, "with C from 4H-SiC that is in equilibrium with the element Si": -0.55}, "charges_tried_and_not_held": {"r²SCAN": {"−2": "the charge or a change of bonds went elsewhere in the stack"}}, "agreement_of_the_functionals": {"formation_energies_of_one_sign": "5 of 5"}, "run_times": ["r²SCAN relaxation in our DFT code, 2 runs (265 atoms): 40 to 209 s each on 16 vCPUs (AMD EPYC, AMD EPYC 9755).", "search of the defect's forms with the learned potential PET-MAD, 2 runs (265 atoms): 282 to 519 s each on 16 vCPUs (AMD EPYC, Intel Xeon).", "r²SCAN single point with a search for lower states in our DFT code (265 atoms): 95 s on 16 vCPUs (AMD EPYC).", "r²SCAN rough single points on the proposed forms in our DFT code, 4 runs (265 atoms): 35 to 103 s each on 16 vCPUs (AMD EPYC 9755, Intel Xeon 6975P-C).", "r²SCAN relaxation in our DFT code, 36 runs (265 atoms): 10 to 30 s each on one H100.", "relaxations with a learned potential, and not DFT, 8 runs (265 atoms): 6 to 16 s each on one shared H100.", "r²SCAN single point with a search for lower states in our DFT code, 8 runs (265 atoms): 11 to 25 s each on one H100.", "HSE06 relaxation in our DFT code (265 atoms): 244 s on 16 vCPUs (AMD EPYC).", "HSE06 single point with a search for lower states in our DFT code (265 atoms): 29 s on one H200.", "HSE06 relaxation in our DFT code, 14 runs (265 to 530 atoms): 13 to 76 s each on one H100.", "HSE06 single point with a search for lower states in our DFT code, 11 runs (265 atoms): 29 to 52 s each on one H100.", "HISS single point with a search for lower states in our DFT code, 6 runs (265 atoms): 43 to 60 s each on one H100.", "TASK single point with a search for lower states in our DFT code, 5 runs (265 atoms): 11 to 14 s each on one H100.", "TASK single point with a search for lower states in our DFT code (265 atoms): 78 s on 16 vCPUs (AMD EPYC)."]}